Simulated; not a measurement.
{"molecule": "PO(OH)2", "what": "The cross section and rate for the ionisation of dihydroxooxophosphorus by electrons, with its polarisability, in the gas", "formula": "H2O3P", "ligands": {"OH": "hydroxo"}, "about": "Each species is calculated as one molecule in vacuum, in its lowest form found. Molecules are chosen to fill series, and some have never been made.", "series": ["The ions of MO(OH)2, in the gas", "The ions of P(O)X2, in the gas", "The ions of PO(OH)ₙ, in the gas"], "method": {"structure": "The lowest form found of the neutral, a doublet, from starts that the learned potential OrbMol-v2 proposed. It was relaxed in ωB97X-D3(BJ), in PySCF.", "cross_section": "The binary-encounter-Bethe (BEB) model of Kim and Rudd (Phys. Rev. A 50, 3954), a formula with no fitted constant, on the binding and kinetic energies of Hartree–Fock orbitals from PySCF 2.15.1. Those are in def2-TZVP. The level with the largest share (97%) of the orbital that ωB97X-D3(BJ)'s ion lacks is moved to ωB97M-V's vertical ionisation energy, as is any that lies above that, and the others keep Hartree–Fock's energies, which are often too deep. The rates depend strongly on those levels, so they're rougher than the peak. It's the total over all the ions that a collision gives, but leaves out excitation followed by autoionisation. Orbitals of like energies are listed together. Atoms beyond Ne have that basis uncontracted, and SBKJC core potentials, after Huo and Kim (Chem. Phys. Lett. 319, 576). Ionisation from those cores is left out.", "on_G₀W₀'s_levels": "The same sum, on ωB97X-D3(BJ)'s orbitals in that basis, with their binding energies from PySCF's G₀W₀ (density-fitted, by analytic continuation), and with no level moved. Each estimates a band of the photoelectron spectrum, without spin–orbit coupling, though beyond about 20 eV a real band often breaks up into satellites. Levels that DFT puts deeper than 40 eV only keep DFT's energies, and are marked so. A level's make-up is Löwdin's, in the free atoms' orbitals. Each spin has levels of its own, which only roughly stand for the ion's multiplets.", "dipole_and_polarisability": "ωB97M-V without its VV10 term, in PySCF, with all electrons in x2c-TZVPPall and diffuse functions. The polarisability is the electronic part alone, from the dipole in small static fields."}, "checks_against_measurements": ["On 13 measured peak cross sections of main-group molecules (etchants, CO2 and halides of Si, Ga, Ge and Sn), BEB on Hartree–Fock's levels is off by a mean of 1.54 Å² (20.6%), and it misses the limits that were set beforehand (20% in values, 50% in their differences, and 85% of those with the right sign). Its mean signed error is -9.8%, and its largest is 3.71 Å². Its differences between related molecules are 38% off, and 10 of the 11 that are clearly not zero have the right sign. On those 13, BEB on G₀W₀'s levels is off by 22.7%, and misses the limits too. On 7 more (alcohols, oxides of nitrogen and C2H2), which are too few to judge, the two are off by 12.5% and 20.6%, or 16.1% and 19.5% with a rough value for SiMe4.", "The rates, and the cross sections away from the peak, aren't checked.", "On 240 measured photoelectron bands up to 20 eV, of 50 small closed-shell molecules with no metal (matched in order), G₀W₀ is off by a mean of 0.24 eV (1.6%) and at most 1.0 eV, which passes the limit of 3% that was set beforehand. On 58 measured first bands of closed shells, many with heavy atoms, G₀W₀ is off by a mean of 0.15 eV (1.3%) and at most 0.5 eV, which passes the limit of 3% that was set beforehand. Radicals' aren't checked.", "On 16 measured polarisabilities (of hydrides, halides, three metallocenes and OsO4), ωB97M-V is off by a mean of 0.31 Å³ (3.6%), which passes the limit of 6% that was set beforehand, as do its trends. It had no case like this one, so this counts as unchecked."], "vertical_ionisation_energy_eV": {"ωB97M-V": 9.45, "PBE0-D3(BJ)": 9.6, "r²SCAN-D4": 9.49, "B2GP-PLYP-D3(BJ)": 9.47, "CCSD(T)": 9.43}, "Hartree–Fock_orbitals_[binding_eV,kinetic_eV,electrons]": [[11.0, 45.8, 1, "moved to the ionisation energy"], [12.9, 52.8, 1], [13.1, 59.6, 1], [13.4, 60.2, 1], [14.1, 59.6, 1], [15.2, 61.0, 2], [15.7, 62.1, 1], [16.4, 61.3, 1], [16.8, 49.5, 1], [17.6, 56.1, 2], [17.8, 49.5, 1], [18.6, 55.1, 1], [19.4, 51.9, 2], [19.8, 54.7, 1], [23.2, 44.3, 1], [23.8, 43.1, 1], [35.3, 70.4, 1], [36.2, 72.7, 1], [38.0, 73.0, 2], [39.3, 63.9, 2], [560.3, 794.4, 6]], "BEB_cross_section_Å²": {"10 eV": 0.032, "12 eV": 0.156, "15 eV": 0.478, "20 eV": 1.58, "30 eV": 3.84, "50 eV": 6.11, "70 eV": 6.94, "100 eV": 7.15, "200 eV": 6.16, "500 eV": 3.85, "1000 eV": 2.39}, "its_peak": {"eV": 94, "Å²": 7.16}, "BEB_rate_coefficient_for_Maxwellian_electrons_m³_per_s": {"kT = 2 eV": {"value": 9.2e-17, "with_the_methods'_highest_and_lowest_ionisation_energies": [8.6e-17, 9.3e-17]}, "kT = 3 eV": {"value": 8e-16, "with_the_methods'_highest_and_lowest_ionisation_energies": [7.7e-16, 8.1e-16]}, "kT = 5 eV": {"value": 6e-15, "with_the_methods'_highest_and_lowest_ionisation_energies": [5.9e-15, 6.1e-15]}, "kT = 10 eV": {"value": 3.8e-14, "with_the_methods'_highest_and_lowest_ionisation_energies": [3.7e-14, 3.8e-14]}}, "on_G₀W₀'s_levels": {"G₀W₀_levels_[binding_eV,kinetic_eV,electrons,make-up]": [[9.7, 48.0, 1, "47% O 2p, 23% P 3p"], [12.0, 60.4, 3, "93% O 2p"], [12.6, 60.9, 1, "93% O 2p"], [13.5, 61.9, 1, "98% O 2p"], [13.9, 62.7, 2, "93% O 2p"], [14.5, 62.6, 1, "89% O 2p"], [15.3, 46.6, 1, "75% O 2p, 21% P 3p"], [15.9, 53.8, 3, "75% O 2p"], [16.9, 55.6, 1, "69% O 2p"], [17.4, 51.0, 1, "62% O 2p"], [18.4, 56.0, 2, "74% O 2p"], [21.8, 44.7, 2, "62% O 2p"], [30.4, 72.3, 2, "72% O 2s"], [32.9, 73.5, 2, "73% O 2s"], [34.0, 62.9, 2, "65% O 2s"], [523.8, 793.8, 6, "100% O 1s", "DFT's"]], "BEB_cross_section_Å²": {"10 eV": 0.0159, "12 eV": 0.13, "15 eV": 0.687, "20 eV": 2.19, "30 eV": 4.73, "50 eV": 7.23, "70 eV": 8.06, "100 eV": 8.21, "200 eV": 6.97, "500 eV": 4.32, "1000 eV": 2.67}, "its_peak": {"eV": 90, "Å²": 8.24}, "BEB_rate_coefficient_for_Maxwellian_electrons_m³_per_s": {"kT = 2 eV": 1.1e-16, "kT = 3 eV": 1e-15, "kT = 5 eV": 7.9e-15, "kT = 10 eV": 4.7e-14}, "agreement": "Its first level, at 9.70 eV, is 3% above ωB97M-V's vertical ionisation energy. Its peak is 15% above that on Hartree–Fock's levels, and its rate at kT = 3 eV is 30% above theirs."}, "in_ωB97M-V": {"dipole_moment_D": 1.21, "mean_polarisability_Å³": 5.54}, "atoms_in_ωB97X-D3(BJ)_Å": "P 0.000 0.000 0.000; O -1.411 0.029 -0.426; O 0.460 -1.227 0.929; H -0.218 -1.441 1.582; O 1.105 -0.186 -1.150; H 0.855 0.292 -1.951", "run_times": ["ωB97X-D3(BJ) relaxations of a neutral species, with its vibrations, and its single points in four functionals and with spin–orbit coupling, and its ions at that structure, its Hartree–Fock orbitals and its dipole in small fields, in PySCF (6 atoms): 302 s on 4 vCPUs (AMD EPYC).", "ωB97X-D3(BJ) single points of a neutral and its cation, with the neutral's Hartree–Fock orbitals and G0W0 levels, in PySCF (6 atoms): 31 s on 4 vCPUs (AMD EPYC)."]}